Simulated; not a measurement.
{"formula": "Bi2WO6", "space_group": "Pca2_1", "property": "electronic permittivity and Born charges", "method": {"name": "HSE06 perturbation theory, with the ions held, on the structure from r²SCAN", "program": "dft", "known_error": "In our tests of HSE06 on 19 crystals without moments, the electronic permittivity was typically 2% from the measured one, and at worst 35% too low."}, "notes": ["Those differ slightly, which adds to the error of any difference between the runs, and can by itself fail a check.", "The indices and the reflectance, at normal incidence, hold well below the gap and above the vibrations, and the polarisability is by Clausius and Mossotti's relation. A single permittivity is a mean over directions, and the single index and the reflectance follow from the mean electronic permittivity. The principal indices are listed lowest first, and the birefringence is their spread.", "Tensors have x along a and y in the plane of a and b, and a Born tensor is that of the atom at its site's listed position, with a row for each direction of the field. An element's sites are numbered in the structure's order.", "The structure's stability wasn't tested in HSE06.", "The values leave out spin–orbit coupling."], "caution": "Some of these results are doubtful; see the notes after them.", "structure": {"cell": {"a": 5.48, "b": 16.569, "c": 5.5}, "sites": [["Bi", "4a", 0.0228, 0.0768, 0], ["Bi", "4a", 0.0242, 0.5768, 0.4917], ["W", "4a", -0.0042, 0.7503, 0.0297], ["O", "4a", 0.0701, 0.1422, 0.6092], ["O", "4a", 0.0755, 0.643, 0.0977], ["O", "4a", 0.2149, 0.7694, 0.7952], ["O", "4a", 0.2283, 0.2688, 0.8498], ["O", "4a", 0.2356, 1.0003, 0.2863], ["O", "4a", 0.2352, 0.5005, 0.7766]], "relaxed_in": "r²SCAN", "starting_structure": "a measured one from the Crystallography Open Database"}, "values": {"electronic_permittivity": 5.37, "refractive_index": 2.32, "principal_refractive_indices": [2.29, 2.327, 2.334], "birefringence": 0.045, "reflectance_below_the_gap": 0.158, "electronic_polarisability_Å3_per_formula_unit": 17.7, "electronic_permittivity_tensor": [[5.41, 0, 0], [0, 5.45, 0], [0, 0, 5.24]], "born_charges_e": [{"site": "Bi1", "mean": 4.67, "tensor": [[4.68, 0.46, 0.23], [0.78, 4.41, -0.51], [0.21, 0, 4.93]]}, {"site": "Bi2", "mean": 4.69, "tensor": [[4.79, 0.33, 0.32], [0.81, 4.46, -0.52], [0.29, -0.05, 4.82]]}, {"site": "W", "mean": 7.55, "tensor": [[7.95, -0.55, -0.43], [-0.39, 8.09, 0.01], [0.27, 0.06, 6.6]]}, {"site": "O1", "mean": -2.97, "tensor": [[-2.06, 1.08, -0.02], [1.02, -4.52, 1.38], [0.29, 0.75, -2.32]]}, {"site": "O2", "mean": -2.96, "tensor": [[-2.17, 1.26, 0.05], [1.2, -4.5, 1.2], [0.22, 0.62, -2.23]]}, {"site": "O3", "mean": -2.61, "tensor": [[-3.46, -0.29, 2.15], [-0.27, -1.33, 0.32], [1.99, 0.36, -3.06]]}, {"site": "O4", "mean": -2.62, "tensor": [[-3.73, 0.48, -2.02], [0.45, -1.37, 0.14], [-1.97, 0.25, -2.77]]}, {"site": "O5", "mean": -2.87, "tensor": [[-2.99, -0.59, 0.19], [-0.29, -2.63, 0.3], [-0.19, 0.24, -3.0]]}, {"site": "O6", "mean": -2.88, "tensor": [[-3.02, -0.57, 0.14], [-0.28, -2.63, 0.31], [-0.2, 0.24, -2.98]]}]}, "ground_state": {"method": "r²SCAN", "program": "dft", "energy_above_hull_meV_per_atom": 0, "magnetic_order": "none"}, "notes_on_the_results": {"notes": ["The field's k-mesh was a little too coarse. So HSE06's response is corrected by two thirds of the change that r²SCAN shows from that mesh to a converged one, since HSE06's electronic permittivity changed by about that share in our tests. Uncorrected, the mean electronic permittivity is 5.33.", "The remaining notes are on the crystal's structure and ground state.", "Without spin–orbit coupling, a wide gap in r²SCAN of an oxide of Bi is typically within about 10% of the measured edge of absorption."]}, "run_times": {"this_property": ["HSE06 single point (36 atoms, 12 k-points): 57 s on 16 vCPUs (AMD EPYC).", "HSE06 DFPT permittivity and Born charges with their ground state (36 atoms, 12 k-points): 21 min on 32 vCPUs (AMD EPYC).", "r²SCAN DFPT permittivity and Born charges with their ground state (36 atoms, 12 k-points): 3.5 min on 16 vCPUs (AMD EPYC).", "r²SCAN DFPT permittivity and Born charges with their ground state (36 atoms, 32 k-points, further k-points of its own for the field's response): 5 s on one H100 GPU.", "Together these used 12 vCPU-hours and 5 s of an H100."]}}